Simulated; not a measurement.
{"material": "amorphous SiO₂/largely crystalline HfO₂ with an oxide layer of 75% V and 25% Ta", "family": "dipole layers between amorphous silica and largely crystalline hafnia", "design": {"dopant": "Ta", "codopant": "V", "share": 75}, "added_cations_1e14_per_cm2": {"Ta": 1.81, "V": 5.44}, "method": "Learned potentials made this structure. NEP89 quenched the two films, and PET-MAD relaxed them, and then, with every mass set to 25 u, melted the middle of the stack at 5000 K, held it at 3200 K for 4.5 ps, cooled it to 1400 K in 9 ps and then to 100 K, and relaxed it. r²SCAN at 500 eV (PAW, Γ point, dipole correction) then relaxed it for up to 12 steps, towards 0.12 eV/Å. Atoms tagged 0 stayed where the potentials put them, and those tagged 2 moved as one body. The undoped stacks' and crystalline oxides' values were calculated beforehand in the DFT code, with the same PAW files. A threshold shift is the vacuum step of a blank, which is the same stack with a layer of HfO₂, less this stack's.", "check_against_measurements": "This method missed its check: for six elements, differences between mean shifts were 0.32 V off, where 0.25 was allowed and predicting no change gives 0.44. That supports a large change's direction, and not its size. The other quantities are unchecked. No measured shift was compared for V.", "limits": "There is no silicon channel, gate metal or fixed charge, and the layer was put at the interface by hand. The potentials have no explicit long-range electrostatics. PET-MAD's energies favour large dipoles more than r²SCAN's do, so it probably exaggerates differences between layers. The slab's free faces can set its gap. The melt's height is fixed by an assumed volume for each oxide, which the added thickness mostly repeats.", "note": "This is one small glass. Its step scatters from glass to glass by 0.6 to 1.2 V, depending on the layer, so only the mean of many is a prediction. A state's shares are as the DFT code divides it among the atoms, and another division would give other shares.", "zero_of_the_shifts": "The blank only adds HfO₂ to HfO₂, which should shift nothing, yet its vacuum step lies 0.26 ± 0.05 V from that of the stack with no layer, for an unknown cause. So the zero of these shifts is unsure by about that much, and those from the blank were mostly more negative than the measured ones.", "threshold_shift_of_all_cells_V": {"mean": -0.383, "standard_error": 0.068, "cells": 124, "mean_from_the_stack_with_no_layer": -0.123}, "r2SCAN": {"vacuum_step_hafnia_less_silica_eV": -0.997, "slab_gap_eV": 2.014, "highest_filled_state_shares": {"O": 0.95, "Si": 0.0, "Hf": 0.05, "V": 0.0, "Ta": 0.0}, "lowest_empty_state_shares": {"O": 0.27, "Si": 0.0, "Hf": 0.03, "V": 0.69, "Ta": 0.0}, "threshold_shift_V": -1.006, "largest_force_left_eV_per_angstrom": 0.097, "dopants": {"Ta": {"effective_coordination_number": 5.49, "oxygen_bond_angstrom": 1.97, "share_of_its_oxygens_on_Si": 0.17, "share_of_its_oxygens_on_Hf": 0.75}, "V": {"effective_coordination_number": 3.95, "oxygen_bond_angstrom": 1.729, "share_of_its_oxygens_on_Si": 0.17, "share_of_its_oxygens_on_Hf": 0.65}}, "Si_O_Si_bridges": 44, "oxygens_on_one_Si": 8, "O_O_bonds": 0}, "structure_from_the_learned_potentials": {"cell_angstrom": [10.5, 10.5, 31.0], "elements": "O O Si O Si Si Si O O O O Si O O O O O O O Si O Si O Si O Si Si O O Si O Si O O O O O Si O O Si O Si Si O O Si O O O O Si Si O O O Si O Si O O O O O O O O Si O Si Si O Hf O O Hf O Hf O O Hf O Hf O O O O O Hf Hf O O Hf O O O O Hf O O Hf O O O O O O O Hf Hf O O O O Hf O Hf O Hf Hf O O Hf Hf Hf O O Hf O O Hf O Hf O O O O Hf O Hf O O O O O O O V O O O O V O O V Ta V O V O Ta O O O O O O O V O O", "tags": "0111000110110110100101010110110110111100010001011111101100011000100111012211111112222121122112112121121111221221212222211222112122222111221121211111111111111111111111111111", "positions_angstrom": [[1.367, 3.552, 9.416], [1.679, 4.951, 11.619], [6.804, 5.005, 9.951], [6.164, 8.325, 17.927], [2.68, 0.043, 7.621], [1.785, 3.06, 7.92], [7.221, 2.867, 6.305], [4.568, 9.741, 13.59], [8.768, 8.766, 11.14], [1.906, 1.447, 7.853], [6.343, 9.858, 11.824], [3.47, 9.291, 12.497], [5.672, 4.278, 9.008], [5.685, 9.977, 16.079], [5.239, 7.164, 13.264], [3.459, 10.0, 8.967], [2.669, 0.172, 12.172], [0.466, 3.497, 6.995], [2.461, 7.602, 8.947], [2.144, 1.511, 12.895], [6.526, 1.433, 5.904], [1.079, 8.075, 13.656], [8.234, 2.994, 7.657], [7.695, 9.915, 10.886], [9.153, 5.465, 6.927], [5.817, 5.926, 12.455], [7.05, 2.46, 14.697], [6.089, 9.77, 7.138], [8.051, 0.922, 11.466], [6.671, 0.867, 12.393], [8.081, 5.749, 9.246], [10.354, 8.54, 11.062], [1.271, 2.348, 11.823], [5.876, 3.805, 6.518], [5.598, 3.134, 14.701], [0.101, 6.932, 10.978], [6.001, 6.123, 10.844], [1.942, 3.524, 10.912], [10.291, 7.312, 8.24], [7.688, 7.738, 7.716], [4.943, 3.433, 7.829], [6.976, 0.951, 14.003], [8.811, 6.591, 8.048], [9.366, 3.856, 6.775], [3.839, 0.305, 6.474], [3.818, 8.553, 11.103], [5.399, 0.698, 6.87], [3.541, 3.203, 10.901], [10.495, 2.615, 16.416], [7.305, 5.631, 13.06], [2.641, 8.176, 13.332], [0.374, 5.773, 12.088], [8.139, 4.36, 12.505], [5.242, 8.067, 8.928], [7.46, 3.973, 11.059], [1.316, 1.184, 14.23], [3.756, 8.474, 9.499], [8.5, 3.417, 5.386], [6.584, 8.789, 8.305], [5.607, 2.015, 12.027], [0.589, 6.543, 13.499], [1.533, 9.385, 7.325], [3.312, 3.668, 7.618], [7.314, 9.8, 9.354], [8.054, 3.229, 13.68], [0.505, 9.265, 9.718], [5.182, 1.82, 8.06], [1.577, 9.023, 16.523], [9.682, 4.712, 12.253], [4.445, 3.113, 12.255], [1.046, 8.33, 8.504], [0.381, 9.024, 12.521], [8.451, 9.64, 24.08], [4.953, 0.576, 25.607], [9.439, 0.505, 15.164], [0.02, 3.361, 18.37], [1.462, 9.244, 21.924], [8.357, 5.265, 20.12], [7.268, 8.723, 14.494], [6.018, 6.47, 21.011], [10.37, 2.77, 21.509], [10.198, 5.508, 23.798], [1.446, 4.389, 24.084], [3.201, 0.252, 23.796], [3.199, 5.5, 23.789], [1.149, 7.193, 20.378], [10.201, 0.257, 23.787], [1.793, 2.296, 18.539], [7.733, 10.171, 15.964], [6.7, 6.976, 25.18], [1.448, 0.574, 25.608], [0.939, 10.488, 16.892], [4.546, 9.528, 17.872], [1.446, 3.016, 25.558], [7.323, 6.575, 18.772], [8.4, 1.683, 21.633], [4.945, 3.018, 25.562], [8.424, 0.488, 19.982], [3.198, 2.974, 23.602], [4.688, 5.888, 18.653], [6.602, 2.732, 21.416], [8.448, 5.828, 25.614], [4.916, 4.249, 21.904], [1.46, 1.565, 21.398], [9.619, 6.72, 18.725], [9.915, 1.819, 19.532], [10.199, 8.231, 23.601], [6.699, 8.229, 23.597], [6.817, 8.267, 21.538], [10.2, 6.978, 25.186], [4.95, 5.826, 25.603], [3.488, 6.274, 21.012], [10.201, 2.981, 23.6], [8.234, 4.25, 21.895], [3.2, 6.973, 25.177], [3.2, 8.226, 23.593], [10.201, 1.724, 25.182], [6.701, 0.257, 23.79], [6.701, 1.722, 25.186], [3.093, 2.634, 21.562], [8.623, 8.407, 16.665], [8.451, 0.575, 25.608], [1.45, 9.64, 24.079], [3.2, 1.723, 25.186], [10.173, 8.349, 21.408], [3.582, 8.781, 19.437], [8.449, 8.27, 25.554], [3.144, 8.302, 21.278], [4.949, 8.268, 25.551], [8.452, 3.016, 25.556], [4.949, 4.385, 24.083], [6.701, 5.504, 23.792], [8.45, 4.392, 24.086], [1.527, 4.012, 22.032], [6.512, 4.217, 19.845], [8.607, 7.018, 21.209], [1.452, 8.268, 25.552], [4.951, 9.639, 24.079], [4.909, 1.715, 21.643], [6.837, 3.188, 17.961], [1.452, 5.827, 25.61], [6.568, 5.057, 16.905], [6.695, 2.978, 23.605], [8.039, 10.406, 17.934], [8.521, 9.508, 21.98], [8.608, 4.037, 18.223], [3.167, 9.168, 16.479], [5.855, 6.43, 17.548], [6.926, 1.805, 19.466], [7.43, 2.091, 16.236], [10.199, 4.34, 20.178], [4.814, 3.309, 17.311], [4.036, 3.277, 15.618], [3.32, 4.662, 15.383], [5.114, 7.141, 16.064], [3.439, 2.4, 18.262], [5.497, 8.457, 14.691], [4.821, 5.391, 20.527], [4.888, 4.599, 12.626], [0.798, 6.66, 18.745], [7.029, 9.37, 19.942], [8.172, 8.355, 18.441], [4.938, 9.036, 21.918], [0.842, 8.587, 15.154], [1.233, 5.129, 18.18], [3.399, 2.493, 13.396], [9.616, 9.21, 19.626], [4.195, 0.913, 18.545], [2.938, 2.152, 16.308], [0.373, 1.149, 15.699], [1.251, 7.904, 17.646], [3.737, 3.423, 19.702]]}, "structure_after_r2SCAN": {"cell_angstrom": [10.5, 10.5, 31.0], "elements": "O O Si O Si Si Si O O O O Si O O O O O O O Si O Si O Si O Si Si O O Si O Si O O O O O Si O O Si O Si Si O O Si O O O O Si Si O O O Si O Si O O O O O O O O Si O Si Si O Hf O O Hf O Hf O O Hf O Hf O O O O O Hf Hf O O Hf O O O O Hf O O Hf O O O O O O O Hf Hf O O O O Hf O Hf O Hf Hf O O Hf Hf Hf O O Hf O O Hf O Hf O O O O Hf O Hf O O O O O O O V O O O O V O O V Ta V O V O Ta O O O O O O O V O O", "tags": "0111000110110110100101010110110110111100010001011111101100011000100111012211111112222121122112112121121111221221212222211222112122222111221121211111111111111111111111111111", "positions_angstrom": [[1.367, 3.552, 9.416], [1.687, 4.938, 11.622], [6.807, 5.001, 9.956], [6.252, 8.281, 17.872], [2.68, 0.043, 7.621], [1.785, 3.06, 7.92], [7.221, 2.867, 6.305], [4.577, 9.731, 13.596], [8.779, 8.761, 11.133], [1.906, 1.447, 7.853], [6.359, 9.837, 11.828], [3.486, 9.283, 12.499], [5.672, 4.278, 9.008], [5.7, 9.972, 16.067], [5.231, 7.141, 13.274], [3.459, 10.0, 8.967], [2.685, 0.164, 12.169], [0.466, 3.497, 6.995], [2.461, 7.602, 8.947], [2.156, 1.498, 12.894], [6.526, 1.433, 5.904], [1.1, 8.055, 13.648], [8.234, 2.994, 7.657], [7.704, 9.906, 10.884], [9.153, 5.465, 6.927], [5.823, 5.909, 12.466], [7.076, 2.425, 14.696], [6.089, 9.77, 7.138], [8.054, 0.914, 11.457], [6.678, 0.85, 12.39], [8.081, 5.749, 9.246], [10.363, 8.53, 11.062], [1.277, 2.336, 11.824], [5.876, 3.805, 6.518], [5.626, 3.101, 14.699], [0.108, 6.922, 10.974], [6.01, 6.114, 10.855], [1.946, 3.512, 10.913], [10.291, 7.312, 8.24], [7.688, 7.738, 7.716], [4.943, 3.433, 7.829], [6.992, 0.923, 13.993], [8.811, 6.591, 8.048], [9.366, 3.856, 6.775], [3.839, 0.305, 6.474], [3.825, 8.553, 11.099], [5.399, 0.698, 6.87], [3.544, 3.187, 10.895], [10.495, 2.549, 16.409], [7.308, 5.607, 13.069], [2.66, 8.155, 13.321], [0.38, 5.761, 12.083], [8.145, 4.343, 12.506], [5.242, 8.067, 8.928], [7.464, 3.964, 11.057], [1.337, 1.154, 14.23], [3.756, 8.474, 9.499], [8.5, 3.417, 5.386], [6.584, 8.789, 8.305], [5.612, 1.994, 12.022], [0.601, 6.528, 13.492], [1.533, 9.385, 7.325], [3.312, 3.668, 7.618], [7.314, 9.8, 9.354], [8.07, 3.203, 13.67], [0.505, 9.265, 9.718], [5.182, 1.82, 8.06], [1.613, 8.982, 16.519], [9.684, 4.707, 12.241], [4.45, 3.093, 12.25], [1.046, 8.33, 8.504], [0.397, 9.007, 12.518], [8.506, 9.524, 24.076], [5.008, 0.459, 25.603], [9.454, 0.431, 15.142], [0.065, 3.311, 18.363], [1.516, 9.15, 21.918], [8.403, 5.18, 20.122], [7.249, 8.647, 14.531], [6.096, 6.35, 21.02], [10.431, 2.687, 21.498], [10.253, 5.392, 23.794], [1.501, 4.273, 24.08], [3.256, 0.136, 23.791], [3.254, 5.383, 23.785], [1.196, 7.1, 20.36], [10.256, 0.141, 23.783], [1.843, 2.276, 18.544], [7.756, 10.102, 15.963], [6.755, 6.859, 25.176], [1.503, 0.458, 25.604], [0.973, 10.451, 16.878], [4.592, 9.463, 17.868], [1.501, 2.9, 25.554], [7.358, 6.517, 18.778], [8.445, 1.575, 21.623], [5.0, 2.901, 25.558], [8.482, 0.42, 19.953], [3.253, 2.857, 23.598], [4.763, 5.841, 18.674], [6.645, 2.629, 21.411], [8.502, 5.712, 25.61], [4.972, 4.154, 21.902], [1.52, 1.479, 21.375], [9.669, 6.651, 18.692], [9.967, 1.76, 19.514], [10.254, 8.114, 23.597], [6.754, 8.113, 23.593], [6.87, 8.168, 21.527], [10.255, 6.862, 25.182], [5.005, 5.71, 25.599], [3.561, 6.201, 21.012], [10.256, 2.865, 23.596], [8.291, 4.15, 21.884], [3.256, 6.856, 25.172], [3.255, 8.109, 23.589], [10.256, 1.608, 25.178], [6.756, 0.14, 23.786], [6.756, 1.606, 25.181], [3.151, 2.547, 21.551], [8.693, 8.349, 16.657], [8.506, 0.458, 25.604], [1.505, 9.523, 24.075], [3.255, 1.606, 25.182], [10.224, 8.267, 21.406], [3.651, 8.71, 19.434], [8.504, 8.153, 25.549], [3.201, 8.218, 21.272], [5.004, 8.151, 25.547], [8.507, 2.9, 25.551], [5.004, 4.268, 24.079], [6.756, 5.388, 23.788], [8.505, 4.275, 24.081], [1.58, 3.92, 22.011], [6.555, 4.134, 19.839], [8.678, 6.93, 21.18], [1.507, 8.152, 25.548], [5.006, 9.522, 24.075], [4.961, 1.615, 21.628], [6.876, 3.142, 17.97], [1.507, 5.711, 25.605], [6.615, 5.022, 16.881], [6.75, 2.861, 23.6], [8.093, 10.349, 17.916], [8.575, 9.39, 21.984], [8.645, 3.978, 18.22], [3.206, 9.134, 16.475], [5.911, 6.383, 17.544], [6.979, 1.729, 19.444], [7.463, 2.059, 16.229], [10.252, 4.266, 20.171], [4.862, 3.264, 17.31], [4.068, 3.264, 15.621], [3.375, 4.661, 15.395], [5.094, 7.107, 16.094], [3.489, 2.359, 18.239], [5.472, 8.427, 14.721], [4.876, 5.294, 20.515], [4.903, 4.574, 12.621], [0.851, 6.596, 18.724], [7.092, 9.274, 19.93], [8.248, 8.28, 18.431], [4.997, 8.931, 21.912], [0.878, 8.56, 15.148], [1.288, 5.068, 18.169], [3.405, 2.48, 13.391], [9.681, 9.144, 19.624], [4.224, 0.854, 18.498], [2.951, 2.156, 16.311], [0.378, 1.093, 15.687], [1.295, 7.862, 17.639], [3.818, 3.37, 19.69]]}, "run_times": ["melt and quench of 2 cells with the learned potential PET-MAD, 64 runs (172 atoms): 4,335 to 5,712 s each on 4 vCPUs (AMD EPYC).", "r²SCAN relaxation, 128 runs (172 atoms): 114 to 1,247 s each on 16 vCPUs (AMD EPYC, Intel Xeon).", "HSE06 single point, 4 runs (172 atoms): 740 to 2,369 s each on 16 vCPUs (AMD EPYC, Intel Xeon)."]}